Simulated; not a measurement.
{"formula": "TaMnRu2", "space_group": "P4/mmm", "property": "magnetic ground state among collinear orders", "method": {"name": "r²SCAN", "program": "dft", "known_error": "On metals of V to Ni other than oxides and halides in our tests, it told rightly whether a magnet has a net moment or is an antiferromagnet in 82 of 96, made strong magnets' net moments 14% too large on average, and gave moments to 13 of 22 that have no magnetic order. Its competing phases and elements may have used any of our builds. Put on one zero, their energies agreed within 0.13 meV per atom in nine of ten, but about one magnetic run in fifty ended in another state."}, "notes": ["The moments are spins alone, and a site's is that within a sphere whose radius is about 0.4 of its atom's shortest bond.", "The values with spin–orbit coupling rest on a further run, with no atom moved and the spins started along c. All the others leave it out.", "Plain r²SCAN's moments in the antiferromagnetic metals that we tested were about right where the measured ones are large, but 1 to 2 μB too high where those are about 2 μB or less. Plain r²SCAN also gives moments, small or large, to many metals that have no magnetic order."], "caution": "Some of these results are doubtful; see the notes after them.", "values": {"magnetic_order": "antiferromagnetic", "kind_of_order_is_decided_in_this_method": true, "net_moment_μB_per_formula_unit": 0.0, "site_moments_μB": {"Mn": [3.89, -3.89], "Ru": [0.15, -0.15]}, "with_spin_orbit": {"sizes_of_spin_moments_μB": {"Mn": 3.88}}, "without_it_on_the_same_k_points": {"sizes_of_spin_moments_μB": {"Mn": 3.88}}, "list_of_orders": [{"order": "the ground state's order (spins opposed in half of the Mn–Mn pairs at 3.13 Å, half at 4.42 Å and all at 6.07 Å)", "energy_meV_per_magnetic_atom": -44}, {"order": "spins opposed in none of the Mn–Mn pairs at 3.13 Å, none at 4.42 Å and all at 6.07 Å", "energy_meV_per_magnetic_atom": -5.5}, {"order": "parallel spins", "energy_meV_per_magnetic_atom": 0}, {"order": "spins opposed in half of the Mn–Mn pairs at 3.13 Å, all at 4.42 Å and all at 6.07 Å", "energy_meV_per_magnetic_atom": 28}, {"order": "spins opposed in all of the Mn–Mn pairs at 3.13 Å, none at 4.42 Å and all at 6.07 Å", "energy_meV_per_magnetic_atom": 98}]}, "structure": {"cell": {"a": 3.129, "c": 6.062}, "sites": [["Ta", "1a", 0, 0, 0], ["Mn", "1b", 0, 0, 0.5], ["Ru", "2h", 0.5, 0.5, 0.251]], "relaxed_in": "r²SCAN", "starting_structure": "a calculated one from the Open Quantum Materials Database"}, "ground_state": {"method": "r²SCAN", "program": "dft", "energy_above_hull_meV_per_atom": 15}, "notes_on_the_results": {"notes": ["By their coarse meshes of k-points, the list's energies can be several meV off.", "The crystal lies 15 meV per atom above another structure of this formula, one from the Materials Project in space group Fm-3m.", "Spins are opposed in half of the Mn–Mn pairs at 3.13 Å and in half at 4.43 Å. The spins form (112) layers 1.8 Å apart, two up and two down.", "This is the lowest state found from seven collinear starts. The list's distances and energies, per Mn, are from rougher runs with fewer k-points, on the structure relaxed from parallel spins. With the two compared states relaxed and with the full k-points, this state lies 40 meV per Mn below parallel spins. The list leaves out further states, from +62 up.", "By our own fit to the orders' energies, the couplings compete. So a non-collinear order, which this search leaves out, may be lower."]}}